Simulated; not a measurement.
{"formula": "Mn3Co3Si2", "space_group": "R3m", "property": "orbital make-up of the electronic states", "method": {"name": "r²SCAN, with Löwdin's projections of the states", "program": "our DFT code", "known_error": "In our tests on 61 crystals, our DFT code and VASP agreed within 0.05 eV on a centre and 1 point on a share nine times in ten, but another choice of orbitals often changes a share by 10 to 60% of itself, and typically moves a centre by 0.1 eV, or by 0.3 for an early metal's d and 0.7 for a metal's p."}, "notes": ["Our DFT code projects the states on free atoms' orbitals, made orthogonal by Löwdin's method, and our own script averages over energy, so counts and shares are approximate.", "A shell's centre is the mean energy of the middle 80% of its filled states, over all its element's atoms, and its marks are the means around their 10% and 90% points. Its count includes its share of the bonds, so a formally empty shell has one too.", "Energies are from the Fermi level, and states are counted down to −12 eV, or −17 for Si 3p. A shell may have gaps between its marks, so its centre is a mean and needn't be a level. Weight in a distant band can pull a mark far out, and the centre too.", "Densities of states are of both spins, and are converged to about 5%, except beside narrow peaks and in dips. Those at the Fermi level are averaged over about 0.1 eV, so beside a steep edge they take in its tail.", "The rest of the states lies in shells that aren't named, such as most elements' outer s, or in no orbital, as between the atoms. Most metals' empty p shells aren't projected on, so their neighbours' counts and shares take in part of that weight.", "The remaining notes are on the crystal's structure and ground state.", "r²SCAN puts the magnetic metals Cr, Fe and Co too low in energy beside many of their compounds, so one that has been made can seem unstable, most of all where that element is among its competing phases.", "r²SCAN can give a metal moments that are too large, or that the real one lacks, and can choose the wrong order.", "r²SCAN's large moments on Mn made several metals' volumes over 5% too large in our tests."], "values": {"filled_shells": {"Mn 3d": {"electrons_per_atom": 5.8, "centre_eV": -2.87, "lower_mark_eV": -5.2, "upper_mark_eV": -1.2}, "Co 3d": {"electrons_per_atom": 7.9, "centre_eV": -2.58, "lower_mark_eV": -4.8, "upper_mark_eV": -1.2}, "Si 3p": {"electrons_per_atom": 3.3, "centre_eV": -4.88, "lower_mark_eV": -7.0, "upper_mark_eV": -1.8}}, "states_at_the_fermi_level_per_eV_per_atom": 0.32, "mean_states_per_eV_per_atom_in_ranges_from_the_fermi_level": {"−1.5 to 0 eV": 0.63, "−0.3 to 0 eV": 0.26, "0 to 0.3 eV": 0.36, "0 to 1.5 eV": 0.64}, "shares_at_the_fermi_level_percent": {"Mn 3d": 56, "Co 3d": 21, "Si 3p": 13, "the rest": 10}, "states_at_the_fermi_level_per_eV_per_atom_of_its_element": {"Mn 3d": 0.48, "Co 3d": 0.18, "Si 3p": 0.17}}, "structure": {"cell": {"a": 3.99, "c": 19.508}, "sites": [["Mn", "3a", 0, 0, 0], ["Mn", "3a", 0, 0, 0.1271], ["Mn", "3a", 0, 0, 0.5027], ["Co", "3a", 0, 0, 0.3778], ["Co", "3a", 0, 0, 0.6255], ["Co", "3a", 0, 0, 0.8748], ["Si", "3a", 0, 0, 0.254], ["Si", "3a", 0, 0, 0.748]], "relaxed_in": "r²SCAN", "starting_structure": "a guess, made by putting other elements into another crystal's structure, and relaxing or resizing it with learned potentials"}, "ground_state": {"method": "r²SCAN", "program": "our DFT code", "energy_above_hull_meV_per_atom": 23, "magnetic_order": "ferrimagnetic"}, "notes_on_the_results": {"notes": ["Within 1.5 eV of the Fermi level the density of states, per eV and atom and averaged over about 0.1 eV, is highest (1.64) at the lower end of that range. Within 1.5 eV of the Fermi level it is lowest (0.20) at +1.10 eV."]}, "run_times": {"this_property": ["Our DFT code, r²SCAN single point with density of states (8 atoms, 10×10×10 k-mesh, 19×19×19 k-mesh for the density of states, spin-polarised): 93 s on 16 vCPUs (AMD EPYC)."]}}